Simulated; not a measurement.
{"formula": "KCd2MnBr8", "space_group": "P-1", "property": "relaxed structure and formation energy", "method": {"name": "r²SCAN+U+rVV10 (U = 1.7 eV on Mn)", "program": "dft", "known_error": "On oxides and halides with a U in our tests, it missed measured formation enthalpies by 0.03 eV per atom and volumes by 2% on average. Its competing phases and elements may have used any of our builds. Put on one zero, their energies agreed within 0.13 meV per atom in nine of ten, but about one magnetic run in fifty ended in another state."}, "notes": ["A learned potential took the relaxation's first steps, and DFT finished it. No distortion of lower symmetry was looked for, except any that an order of spins or orbitals brings, so the crystal may be unstable against one.", "The hull is built from a list of measured and predicted phases of these elements, in the same method. Most of those were relaxed by a learned potential and then loosely by DFT, which in a few left the potential's cell as it was.", "The energies of the metals with a U, and of O₂, F₂ and Cl₂, each have a shift that is fitted to measured formation enthalpies.", "A label such as Br1 counts that element's sites, in the structure's order.", "The formation energy is relative to bcc K, hcp Cd, Mn's fitted energy and solid Br₂.", "Our list of phases has no other structure of this formula, so none was compared.", "In our tests on five chlorides and bromides, the gap in r²SCAN with a U was up to 1.5 eV too narrow.", "r²SCAN+U+rVV10 can choose the wrong magnetic order, or give one to a crystal that really has none."], "caution": "Some of these results are doubtful; see the notes after them.", "structure": {"cell": {"a": 6.593, "b": 6.544, "c": 9.159, "alpha": 81.62, "beta": 87.66, "gamma": 70.92}, "sites": [["K", "1a", 0, 0, 0], ["Cd", "2i", 0.3798, 0.362, 0.283], ["Mn", "1b", 0, 0, 0.5], ["Br", "2i", 0.1854, 0.7201, 0.7122], ["Br", "2i", 0.2401, 0.2169, 0.5373], ["Br", "2i", 0.2797, 0.7823, 0.3017], ["Br", "2i", 0.3173, 0.3002, 0.025]], "relaxed_in": "r²SCAN+U+rVV10 (U = 1.7 eV on Mn)", "before_relaxation": {"source": "a calculated one from the Alexandria database", "space_group": "P-1", "cell": {"a": 6.685, "b": 6.787, "c": 9.641, "alpha": 83.58, "beta": 89.34, "gamma": 70.82}, "sites": [["K", "1a", 0, 0, 0], ["Cd", "2i", 0.3544, 0.371, 0.2827], ["Mn", "1b", 0, 0, 0.5], ["Br", "2i", 0.1986, 0.7452, 0.6958], ["Br", "2i", 0.2341, 0.2128, 0.5235], ["Br", "2i", 0.2667, 0.7769, 0.3041], ["Br", "2i", 0.3115, 0.2941, 0.0355]]}}, "values": {"formation_energy_eV_per_atom": -1.075, "energy_above_hull_meV_per_atom": 107, "band_gap_eV": 0.27, "gap_is_direct": false, "least_direct_gap_eV": 0.34, "density_g_per_cm3": 4.31, "volume_Å3_per_atom": 30.79, "magnetic_order": "ferromagnetic", "kind_of_order_is_decided_in_this_method": false, "net_moment_μB_per_formula_unit": 4.0, "dimensions_of_bonding": 3, "is_polar": false, "nearest_neighbours_Å": {"Mn–Br": 2.51, "Cd–Br": 2.53, "K–Br": 3.26}, "neighbours": {"K": "6 Br (2 at 3.26, 2 at 3.34 and 2 at 3.39 Å)", "Cd": "4 Br at 2.53 to 2.74 Å [CdBr₄, with angles of 95 to 130°]", "Mn": "6 Br (4 at 2.51 and 2 at 2.74 Å) [MnBr₆ octahedron]", "Br1 and Br3": "1 Mn at 2.51 to 2.74 Å, 1 Cd at 2.64 to 2.74 Å (Mn–Br–Cd 113 to 125°) and 1 K at 3.26 to 3.39 Å", "Br2": "1 Mn at 2.51 Å and 1 Cd at 2.63 Å (Mn–Br–Cd 111°)", "Br4": "1 Cd at 2.53 Å and 1 K at 3.34 Å"}, "lowest_mixture_of_other_formulas": [{"formula": "CdBr2", "space_group": "P6_3mc", "share_of_atoms": 0.375, "formation_energy_eV_per_atom": -1.048, "structure_is_from": "the Materials Project"}, {"formula": "MnBr2", "space_group": "P-3m1", "share_of_atoms": 0.25, "formation_energy_eV_per_atom": -1.259, "structure_is_from": "the Materials Project"}, {"formula": "KCdBr3", "space_group": "Pnma", "share_of_atoms": 0.208, "formation_energy_eV_per_atom": -1.446, "structure_is_by_analogy": true}, {"formula": "KBr3", "space_group": "Pnma", "share_of_atoms": 0.167, "formation_energy_eV_per_atom": -1.036, "structure_is_by_analogy": true}], "energy_above_that_mixture_meV_per_atom": 107}, "notes_on_the_results": {"notes": ["Through its 4 Br, Cd shares corners with 3 Mn. Through its 6 Br, Mn shares corners with 6 Cd. That count leaves out K.", "The magnetic order is undecided, since the lowest states are too close to rank with confidence.", "The gap depends on the order: in r²SCAN+U+rVV10 and on the same k-points, another state, with opposed spins and no net moment, has a gap that is 0.09 eV wider.", "Occupations of the d shells' natural orbitals, out of 1 for each spin, with U = 1.7 eV on Mn: Mn, majority 1.00 × 3, 0.99, 0.77 and minority 0.21, 0.14, 0.05, 0.04 × 2.", "The electrons with a U may settle in several states, and this is the lowest that a search found in this cell.", "The band gap is indirect, from a point near k = (0.13, 0.12, −0.48) to a point near k = (0.34, 0.27, 0.01). Both edges of the gap belong to the majority spin. The least direct gap within one spin lies at a point near k = (0.25, 0.12, −0.21). Here k is in the reciprocal axes of the conventional cell."]}, "run_times": {"relaxation_and_ground_state": ["The learned potential PET-OMat, first guess at the structure, which DFT may not use (12 atoms): 8 s on 4 vCPUs (Intel Xeon).", "r²SCAN+U+rVV10 single point, 18 runs (spin-polarised): from 8 s (12 atoms, 24 k-points) to 33 s (24 atoms, 60 k-points) on 16 vCPUs, summing to 4.7 min.", "r²SCAN+U+rVV10 single point, 2 runs (12 atoms, 18 k-points, spin-polarised, light settings): 24 to 25 s each on 4 vCPUs (Intel Xeon).", "r²SCAN+U+rVV10 search for the lowest filling of the orbitals, 2 runs (12 atoms, 8 k-points, spin-polarised, light settings): 41 to 44 s each on 4 vCPUs (Intel Xeon).", "r²SCAN+U+rVV10 relaxation, 2 runs (12 atoms, 60 k-points, spin-polarised): 18 s (2 steps) and 43 s (8 steps) on 16 vCPUs (Intel Xeon).", "r²SCAN+U+rVV10 single point with band energies, 3 runs (12 atoms, 120 k-points, spin-polarised): from 24 s (bands at 69 k-points) to 54 s (bands at 196 k-points) on 16 vCPUs (Intel Xeon), summing to 1.8 min.", "Together these used 2.1 vCPU-hours."]}}